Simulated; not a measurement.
{"formula": "Y6GeSe2S3", "space_group": "C2/m", "property": "optical response and colour of a metal", "method": {"name": "r²SCAN", "program": "dft", "known_error": "In our tests on 21 metals, its reflectance near 633 nm missed the measured one by 4 percentage points in the median, but by 19 to 28 in copper, TiN and AuAl₂, and in an earlier test by 38 in VN."}, "notes": ["The spectrum is that of independent particles, without local fields or spin–orbit coupling. The free electrons' damping isn't calculated, but taken as 0.1 eV. The transitions between bands are smeared by 0.1 eV, and their lifetimes, which would smooth peaks and dips, are left out.", "A reflectance is a flat surface's at normal incidence, and the colour is that of its mirror reflection in daylight. They and ε are means over polarisations. The film is free-standing and has that mean ε, and the sunlight is AM1.5G. The sphere is far smaller than the wavelength, and a value for a range is a mean over photon energy. The dip is the lowest clear local minimum from 390 to 750 nm, and its place is only rough.", "The lowest plasmon is taken as the first energy at which ε₁ rises through zero with an ε₂ under 2, or under 5 if that zero is sharp. The strongest peak of energy loss can lie far higher."], "values": {"unscreened_plasma_energy_of_free_electrons_eV": 4.24, "least_unscreened_plasma_energy_over_polarisations_eV": 4.18, "polarisation_of_plasmon_and_onset": "none, as they are those of the mean ε", "lowest_plasmon_eV": 1.88, "interband_onset_eV": null, "width_of_clear_window_above_plasmon_eV": 0.0, "reflectance_percent": {"450 nm": 24, "550 nm": 23, "633 nm": 18, "650 nm": 19}, "permittivity_at_633_nm": {"ε1": 1.1, "ε2": 3.0}, "dip_in_reflectance": {"wavelength_nm": 630, "reflectance_percent": 18}, "interband_ε2": {"0.5 eV": 63, "0.75 eV": 22, "1 eV": 8.0, "1.25 eV": 3.9, "1.5 eV": 2.6, "2 eV": 3.1, "3 eV": 5.5, "5 eV": 4.8}, "colour_CIELAB": {"L*": 54, "a*": -3, "b*": -4, "C*": 5}, "sunlight_absorbed_by_an_opaque_piece_percent": 47, "daylight_through_a_10_nm_film_percent": 64, "width_of_hyperbolic_range_eV": 0.0, "absorption_of_a_small_sphere_in_water_um2_per_um3": {"400 to 700 nm": 22, "700 to 1350 nm": 22}, "mean_interband_ε2_from_800_to_2500_nm": 16}, "structure": {"cell": {"a": 6.962, "b": 12.047, "c": 6.928, "beta": 109.51}, "sites": [["Y", "4i", 0.2357, 0, 0.7396], ["Y", "8j", 0.2479, 0.1615, 0.2601], ["Ge", "2a", 0, 0, 0], ["Se", "4g", 0, 0.3336, 0], ["S", "2d", 0, 0.5, 0.5], ["S", "4h", 0, 0.1698, 0.5]], "relaxed_in": "r²SCAN", "starting_structure": "a calculated one from the Alexandria database"}, "ground_state": {"method": "r²SCAN", "program": "dft", "energy_above_hull_meV_per_atom": 8, "magnetic_order": "none"}, "notes_on_the_results": {"notes": ["The free electrons' plasma energy is 4.24 eV (4.3 at 54° from c, 4.2 along b and 4.2 at 35° from a). With the transitions between bands, the lowest plasmon lies at 1.88 eV, where the mean ε₁ rises through zero and ε₂, with the free electrons' part, is 2.5. With such a loss a zero counts only if its width is under a fifth of its energy, and this one's width is 0.32 eV.", "Up to 8 eV, the mean ε₂ of the transitions between bands has a local peak of 5.8 at 3.2 eV. It is already over 1 at 0.3 eV, the lowest energy that is looked at, so no onset is given. It is over 1 at the plasmon, so no clear window, in which it would stay under 1, opens there.", "At 633 nm, depending on the polarisation, the reflectance runs from 17 to 19%, a contrast of 2 points.", "Between 0.5 and 5 eV, a small sphere of it in water absorbs with its most prominent peak at 1.69 eV, where its cross-section for each volume is 75 μm² per μm³ and ε is −3.2 + 2.2i. The sphere's plasmon needs ε₁ near −3.5 and a small ε₂.", "From 7.69 eV to 7.80 eV, ε₁ is negative for one polarisation and positive for another. But to count as hyperbolic it has to be larger in size than ε₂ in both, and no such range is 0.05 eV wide. Within that stretch it comes nearest at 7.74 eV, where ε is −0.19 + 6.9i at 39° from c and 0.21 + 7.0i along b."]}, "run_times": {"this_property": ["r²SCAN single point with independent-particle optics (12 atoms, 240 k-points, 120-point k-mesh for the optics, 173 bands, k·p interpolation between the k-points): 54 s on 16 vCPUs (AMD EPYC)."]}}